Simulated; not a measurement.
{"formula": "Na2ZrMo3O12", "space_group": "C2/c", "property": "band gap", "method": {"name": "HSE06, without phonons or spin–orbit coupling, but for the values that name the coupling", "program": "dft"}, "notes": ["HSE06's band edges were sought on its k-mesh, at points where the ground state's bands lie at or near their edges, and where its own levels pointed to a narrower gap. So a place that symmetry doesn't fix is usually taken from those bands, and is only rough.", "Coordinates of k are in the reciprocal axes of the conventional cell.", "The remaining notes are on the crystal's structure and ground state.", "A real form can lie above another if it is made at high pressure or temperature. DFT can also misrank two forms, as r²SCAN puts rutile above anatase, and hcp Co above bcc."], "caution": "The crystal's structure or ground state is in some doubt; see the notes after the results.", "structure": {"cell": {"a": 16.335, "b": 11.289, "c": 5.014, "beta": 103.74}, "sites": [["Na", "8f", 0.1625, 0.12, 0.407], ["Zr", "4e", 0, 0.3742, 0.25], ["Mo", "4e", 0, 0.8562, 0.25], ["Mo", "8f", 0.1633, 0.3933, 0.8945], ["O", "8f", 0.0493, 0.23, 0.5222], ["O", "8f", 0.0731, 0.462, 0.624], ["O", "8f", 0.0785, 0.0561, 0.9461], ["O", "8f", 0.103, 0.3092, 0.0868], ["O", "8f", 0.2184, 0.2957, 0.7441], ["O", "8f", 0.2323, 0.4705, 0.1626]], "relaxed_in": "r²SCAN", "starting_structure": "a calculated one from the Materials Project"}, "values": {"band_gap_eV": 4.18, "gap_type": "indirect", "valence_top_at": "near k = (1.11, 0, −0.26)", "conduction_bottom_at": "Γ", "least_direct_gap_eV": 4.25, "least_direct_gap_at": "zone-boundary point k = (0.5, 0.5, 0)", "band_gap_with_spin_orbit_eV": 4.18}, "ground_state": {"method": "r²SCAN", "program": "dft", "energy_above_hull_meV_per_atom": 7, "band_gap_eV": 3.13, "magnetic_order": "none"}, "notes_on_the_results": {"notes": ["Spin–orbit coupling doesn't change the gap in r²SCAN on this structure, and so is taken not to change HSE06's.", "The remaining notes are on the crystal's structure and ground state.", "The crystal's relaxation moved far from the starting structure.", "The crystal lies 7 meV per atom above another structure of this formula, one built by analogy with a form of Na₂ThMo₃O₁₂, in space group C2/c too but with its atoms arranged differently."], "on_the_method": {"known_error": "In our tests on 35 oxides of early transition metals to which it gave over 4 eV, HSE06's gap was always wider than the measured one, mostly an edge of absorption, by 1.0 eV on average."}}, "run_times": {"this_property": ["HSE06 single point with band energies (36 atoms, 12 k-points, bands at 6 k-points): 39 s on 16 vCPUs (AMD EPYC).", "r²SCAN+SOC single point with band energies (36 atoms, 24 k-points, with a search for the band edges over many further k-points): 31 s on 16 vCPUs (AMD EPYC).", "Together these used 19 vCPU-minutes.", "Of these, the runs added for a study of the band edges with spin–orbit coupling (methods run: r²SCAN+SOC) used 8.3 vCPU-minutes.", "A calculation may also rest on runs that weren't added for it."]}}